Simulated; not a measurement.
{"formula": "FeRu2(CO)6Cl6·8H2O", "space_group": "P-1", "property": "effective masses", "method": {"name": "r²SCAN+U+rVV10 without spin–orbit coupling or phonons, as the bare bands' conductivity masses, averaged over each edge's carriers at 300 K", "program": "The DFT code and BoltzTraP2 26.3.1"}, "notes": ["A carrier's mass is the harmonic mean over directions.", "The distance to the next band is the least at one k-point, among the states within 0.1 eV of the edge.", "A density-of-states mass is that of one band with both spins which would hold as many carriers.", "The moments are held in their order, which a real crystal may have lost at 300 K. Another order, even of nearly the same energy, can halve or double a heavy mass.", "Values are capped at 50 mₑ. A heavier mass is only rough, and the interpolation's noise can make it far too light.", "These masses can depend strongly on the U, and with the same U two codes differed by a quarter in one of our tests. Real carriers in such a crystal may hop as small polarons, which are left out.", "Coordinates of k are in the reciprocal axes of the conventional cell.", "The remaining notes are on the crystal's structure and ground state.", "In our tests on oxides, the gap in r²SCAN with a U missed measured ones by 0.5 eV on average, and was about as often too wide as too narrow.", "r²SCAN+U+rVV10 can choose the wrong magnetic order, or give one to a crystal that really has none."], "caution": "Some of these results are doubtful; see the notes after them.", "values": {"electron_mass_mₑ": 17, "electron_masses_by_direction_mₑ": {"at 13° from a": 7.8, "at 13° from the normal to the ac plane": 22, "at 3° from the normal to the ab plane": "over 50"}, "electron_density_of_states_mass_mₑ": 11, "effective_density_of_conduction_states_at_300_K_per_cm3": 9.3e+20, "conduction_bottom_at": "near k = (−0.1, 0.33, 0.33)", "distance_to_the_next_conduction_band_of_its_spin_eV": 0.0, "distance_to_the_conduction_bottom_of_the_other_spin_eV": 0.0, "hole_mass_mₑ": "over 50", "hole_masses_by_direction_mₑ": {"at 10° from [110]": "over 50", "along [1−10]": "over 50", "normal to the ab plane": "over 50"}, "hole_density_of_states_mass_mₑ": 15, "effective_density_of_valence_states_at_300_K_per_cm3": 1.4e+21, "valence_top_at": "zone-boundary point k = (0.5, −0.5, 0)", "distance_to_the_next_valence_band_of_its_spin_eV": 1.67, "distance_to_the_valence_top_of_the_other_spin_eV": 1.16}, "structure": {"cell": {"a": 6.123, "b": 7.074, "c": 14.734, "alpha": 90.68, "beta": 99.04, "gamma": 115.61}, "sites": [["Fe", "1a", 0, 0, 0], ["Ru", "2i", 0.25, 0.3838, 0.6709], ["H", "2i", 0.046, 0.0345, 0.185], ["H", "2i", 0.0936, 0.5039, 0.1295], ["H", "2i", 0.236, 0.7475, 0.025], ["H", "2i", 0.283, 0.404, 0.0262], ["H", "2i", 0.3329, 0.8702, 0.939], ["H", "2i", 0.3127, 0.1696, 0.1682], ["H", "2i", 0.2726, 0.3528, 0.922], ["H", "2i", 0.3728, 0.6531, 0.1501], ["C", "2i", 0.0949, 0.7829, 0.3411], ["C", "2i", 0.2139, 0.5959, 0.6037], ["C", "2i", 0.2635, 0.2409, 0.5656], ["O", "2i", 0.1594, 0.0476, 0.1432], ["O", "2i", 0.1917, 0.7224, 0.5616], ["O", "2i", 0.2362, 0.5721, 0.0998], ["O", "2i", 0.2256, 0.8522, 0.9828], ["O", "2i", 0.2777, 0.2962, 0.9818], ["O", "2i", 0.2791, 0.1557, 0.5028], ["O", "2i", 0.2991, 0.8927, 0.351], ["Cl", "2i", 0.2728, 0.5747, 0.8145], ["Cl", "2i", 0.3015, 0.1138, 0.7621], ["Cl", "2i", 0.307, 0.4201, 0.3123]], "relaxed_in": "r²SCAN+U+rVV10 (U = 2.5 eV on Fe)", "starting_structure": "a measured one from the Crystallography Open Database"}, "ground_state": {"method": "r²SCAN+U+rVV10", "program": "dft", "energy_above_hull_meV_per_atom": 20, "magnetic_order": "ferromagnetic", "kind_of_order_is_decided_in_this_method": false}, "notes_on_the_results": {"notes": ["Electrons, whose edge lies at a point near k = (−0.1, 0.33, 0.33): 7.84 mₑ at 13° from a, 22.3 at 13° from the normal to the ac plane and 110 at 3° from the normal to the ab plane, with a harmonic mean of 16.5. Their density-of-states mass, that of one band with both spins which would hold as many carriers as all their valleys do, is 11.1 mₑ. At the edge's own wavevector, the next band of its spin lies 0.07 eV higher. Among the states within 0.1 eV of the edge, that vertical distance falls to zero. The other spin's edge lies at about the same level.", "The valence band comes within 0.02 eV of its top at a point near k = (−0.1, 0.33, 0.33) too.", "Holes, whose edge lies at the zone-boundary point k = (0.5, −0.5, 0): 690 mₑ at 10° from [110], 2500 along [1−10] and over 100000 normal to the ab plane, with a harmonic mean of 1600. Their band comes within 0.02 eV of that edge at a point near k = (−0.1, 0.33, 0.33), where the gap counts as direct. Their density-of-states mass, that of one band with both spins which would hold as many carriers as all their valleys do, is 14.8 mₑ. At the edge's own wavevector, the next band of its spin lies 1.75 eV lower. Among the states within 0.1 eV of the edge, that vertical distance falls to about 1.67 eV. The other spin's edge lies about 1.16 eV lower.", "The remaining notes are on the crystal's structure and ground state.", "The magnetic order is undecided, since the lowest states are too close to rank with confidence."], "on_the_method": {"known_error": "We have no test on magnets or on crystals of molecules or on bands as narrow as its electrons' and holes', whose masses depend strongly on the functional and the U, and whose real carriers often hop as small polarons."}}, "run_times": {"this_property": ["r²SCAN+U+rVV10 single point with band energies, 5 runs (45 atoms, 96 k-points, spin-polarised): from 41 s (bands at 1 k-point) to 3.8 min (bands at 320 k-points) on 16 vCPUs, summing to 12 min.", "BoltzTraP2, band interpolation and Boltzmann transport (45 atoms, 9 bands, 167 irreducible k-points): 4 s on 4 vCPUs (AMD EPYC).", "Together these used 3.2 vCPU-hours."]}}